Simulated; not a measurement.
{"formula": "ZnSiAs2", "space_group": "I-42d", "property": "the electronic permittivity and Born charges in a chosen functional, on the same structure", "method": {"name": "the electrons' response, starting from the crystal as relaxed in r²SCAN", "program": "our DFT code", "settings": {"functional": "r2scan"}, "run_in": "r²SCAN", "as_run": ["Our DFT code calculated the response to a field by perturbation theory in r²SCAN, on the structure from r²SCAN."], "by_quantity": ["birefringence: r²SCAN, on the structure from r²SCAN, of the electrons alone, at long wavelengths; in size", "electronic permittivity: r²SCAN, on the structure from r²SCAN", "refractive index: r²SCAN, on the structure from r²SCAN, of the electrons alone, at long wavelengths"], "in_general": "Perturbation theory in the chosen functional, with no U, gives the electrons' response to a uniform field, with local fields and exchange and correlation. The structure and magnetic order stay the ground state's, so a difference between functionals is the electrons' alone. Against about 20 crystals' measurements, the mean permittivity in PBEsol was typically 10% high, in r²SCAN 4% high and in HSE06 2% off, more at narrow gaps. Our DFT code, or in a repeat VASP, gives the permittivity and the Born charges, and our own scripts impose the crystal's symmetry and the charges' sum rule, and take square roots for the indices."}, "notes": ["Our DFT code calculated the response to a field by perturbation theory in r²SCAN, on the structure from r²SCAN."], "structure": {"cell": {"a": 5.606, "c": 10.926}, "sites": [["Zn", "4a", 0, 0, 0], ["Si", "4b", 0, 0, 0.5], ["As", "8d", 0.2628, 0.25, 0.125]], "relaxed_in": "r²SCAN", "starting_structure": "a calculated one from the Materials Project"}, "values": {"electronic_permittivity_in_r²SCAN": 11.02, "refractive_index_in_r²SCAN": 3.319, "birefringence_in_r²SCAN": 0.034}, "notes_on_the_results": {"notes": ["Electronic permittivity ε∞, with the ions held: 10.94 in the plane of a and b and 11.17 along c, with a mean of 11.02. Well below the gap and above the vibrations, the mean gives a refractive index of 3.319, and the birefringence is 0.034, with the higher index for a field along c.", "Born charges in e, as means over directions: Zn +1.79 (principal values +1.59, +1.89 and +1.89), Si +1.87, As −1.83."]}, "run_times": {"this_calculation": ["Our DFT code, r²SCAN single point (8 atoms, 147 k-points): 7 s on 4 vCPUs (AMD EPYC).", "Our DFT code, r²SCAN DFPT permittivity and Born charges with their ground state (8 atoms, 147 k-points, 1,560-point k-mesh for the field's response in a reduced basis): 6.4 min on 16 vCPUs (AMD EPYC).", "Together these used 1.7 vCPU-hours."]}}